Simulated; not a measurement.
{"fragment": "SiH3Cl", "formula": "SiH3Cl", "covered_by": "Si*, 18 in the cell, or 11.8 a nm²", "face": "TaSi₂(10-12)", "about": "Part of a network of reactions for the thermal atomic layer deposition of TaSi2 on itself. The slab was cut from the crystal at rev-vdW-DF2's lattice (a = 4.800, c = 6.586 Å), and is 7.6 Å thick, with its lowest 52% of atoms held and Si outermost. In rev-vdW-DF2 it had the lowest surface energy of 24 endings of 6 low-index faces that aren't polar, each in its smallest cell, at chemical potentials midway between those of the film's equilibria with its two neighbouring solids. In rev-vdW-DF2's tests of this slab with Cl, CO and an adatom, a finer k-mesh than the energies' moved an energy of adsorption by up to 0.009 eV (0.6%), a wider cell (where the site was the same) by 0.01 eV (0.7%), and more held layers by 0.06 eV (3.8%), where the percentages are of those energies' mean size.", "method": "Plane-wave PAW DFT in our DFT code. rev-vdW-DF2 made the structures and vibrations, from starts that learned potentials proposed, and r²SCAN+rVV10, optB88-vdW and RPBE are single points on those structures. optB88-vdW is close kin to rev-vdW-DF2, so their agreement shows little. RPBE has no dispersion, so it binds large fragments too weakly, to the slab and to each other. A star marks what is adsorbed. Energies are electronic, with no zero-point energy unless they say so. PET-MAD ran with D3 dispersion. The slab is Ta27Si60, with its lowest 45 atoms held, in a cell of 1.53 nm² by 27.5 Å, with a dipole correction. Its k-mesh is 2×2 shifted for structures and 3×3 shifted for energies, which are extrapolated from a Gaussian smearing of 0.2 eV. Each energy had a search for lower electronic states. rev-vdW-DF2's also tested for a magnet, and the other methods have spin only where it found one. In a bond or a structure the slab's atoms are marked (s) and the layer's (l), and z is from the slab's highest atom under the layer alone. Atoms count as bonded within 1.22 times the sum of their covalent radii plus 0.1 Å, and hollows of different stacking aren't told apart. Wavenumbers are with the slab held still, so by the reduced mass the stretch of a bond to one of its atoms is too low, by up to about half where that atom is much the lighter. The layer is held still too, so the stretch of a heavy atom's bond to one of its light atoms can be several times too low. The layer serves as the surface. Its atoms stay near their places in the lowest arrangement found in which all touch the slab, and none of the slab's moves by over about 1.8 Å. Each energy is taken against that layer alone. Whatever the equation names is added to the whole layer. Whether such a layer would form, or last at a process's temperature, isn't tested here.", "the_layer_alone_in_rev-vdW-DF2": {"copies_by_their_bonds": {"Si to 1 Si and 1 Ta": 5, "Si to 3 Si and 1 Ta": 4, "Si to 2 Si and 2 Ta": 4, "Si to 1 Si": 2, "Si to 4 Si and 2 Ta": 1, "Si to 1 Si and 2 Ta": 1, "no bond to the slab": 1}, "contacts_of_bonding_length_between_copies": {"Si–Si": 20}, "it_rebuilds_the_face": "It moves atoms of the slab by up to about 1.6 Å."}, "known_errors": ["Against 9 binding energies of H, O and small molecules on Ru, Rh and Ir, derived from measurements, the mean absolute error was 0.33 eV (29% of the mean size) in rev-vdW-DF2, 0.49 (43%) in r²SCAN+rVV10, 0.33 (29%) in optB88-vdW and 0.29 (25%) in RPBE. In rev-vdW-DF2, all of them were too strong. RPBE's error is mostly that of NH₃ and two alkanes, which it binds too weakly or not at all. In rev-vdW-DF2, 7 differences between them of over 0.2 eV (0.61 on average) were 25% off, and 100% had the right sign. So rev-vdW-DF2 missed our pass mark (0.2 eV and 25%, with differences under 50% off and 85% right in sign). Trends between faces are barely tested. No measured case had a halogen, a precursor or a large ligand, or was on Mo or a compound.", "That check is of clean faces. Among spectators only two values were checked, water's binding among O on Ru and CO's barrier to burning among O on Rh (with 0.44 of a layer, against the measured 0.5), and the mean absolute error was 0.18 eV (20% of the mean size) in rev-vdW-DF2, 0.33 (37%) in r²SCAN+rVV10, 0.18 (21%) in optB88-vdW and 0.27 (30%) in RPBE. These are too few for a pass.", "A lower arrangement may exist. A fragment that is no step's reactant has seldom had such a start.", "Of 161 random states and tops on covered faces, a search twice as long from another seed found one lower by over 0.1 eV for 29 (18%), by 1.12 eV at most, and only a higher one for 25. It found one for 1 of the 2 that had none.", "In 14 random cases with no spin in the narrower cells, VASP's r²SCAN+rVV10 gave the saddles' heights over their two ends within 0.008 eV of this program's on average (1.0% of their mean size), and 0.04 eV at worst."], "search": "The learned potential PET-MAD relaxed 40 starts, and then 16 changes to the lowest. The starts brought the free molecule down onto the layer, so a lower form may lie behind a barrier. Another learned potential relaxed the lowest again, with more starts. DFT relaxed 5 of the proposed structures.", "reaction": "SiH3Cl(g) → SiH3Cl*", "its_energy_eV": {"covered": {"rev-vdW-DF2": -0.43, "r²SCAN+rVV10": -0.42, "optB88-vdW": -0.5, "RPBE": 0.26, "range": "0.76 eV, 189% of their mean size (0.08 eV without RPBE)", "signs": "differ, but only by RPBE's"}, "clean": {"rev-vdW-DF2": -0.96, "r²SCAN+rVV10": -1.03, "optB88-vdW": -0.81, "RPBE": -0.19}}, "rise_from_the_clean_face_eV": {"rev-vdW-DF2": 0.53, "r²SCAN+rVV10": 0.61, "optB88-vdW": 0.31, "RPBE": 0.45, "range": "0.30 eV, 63% of their mean size (0.30 eV without RPBE)", "signs": "agree"}, "in_rev-vdW-DF2": {"bonded": "no bond to the slab", "bonded_on_the_clean_face": "Si to 1 Si and 2 Ta; H to 1 Ta (×2)", "bonds_to_the_slab_Å": "none, and the nearest contact is 2.97 Å", "own_bonds_Å": {"Si1–H2": 1.49, "Si1–H3": 1.49, "Si1–H4": 1.49, "Si1–Cl5": 2.08}, "bader_charge_e": -0.06, "bader_charges_e": {"Si1": 2.67, "H2": -0.65, "H3": -0.65, "H4": -0.67, "Cl5": -0.77}, "work_function_eV": {"the_layer_alone": 4.92, "with_it": 4.96}, "wavenumbers_cm-1": "32 41 44 70 100 167 501 633 654 865 888 905 2136 2177 2193", "structure_Å": "Si1 0.00 0.00 2.69; H2 1.04 0.95 3.18; H3 -1.32 0.25 3.34; H4 -0.13 0.07 1.21; Cl5 0.62 -1.92 3.18"}, "notes": ["SiH3Cl* is bound differently on the clean face (Si to 1 Si and 2 Ta; H to 1 Ta (×2)), so the two faces' values are of unlike states."], "doubts": ["Some of these results are doubtful; see the notes after them."], "notes_on_the_results": {"doubts": ["On PET-MAD 7 of 40 starts of SiH3Cl* on the clean face broke up, so it may split as it lands. Its state is only the lowest that stayed whole."]}, "run_times": ["a search for a fragment's layers with the learned potential PET-MAD (120 atoms): 3,167 s on 16 vCPUs (AMD EPYC).", "anneals by molecular dynamics, and relaxations with a learned potential, and not DFT (105 atoms): 94 s on one shared H100.", "relaxations with a learned potential, and not DFT, 2 runs (105 to 110 atoms): 2 to 5 s each on one shared H100.", "rev-vdW-DF2 relaxation of a slab in our DFT code, 9 runs (105 to 110 atoms): 73 to 260 s each on 16 vCPUs (AMD EPYC, Intel Xeon).", "rev-vdW-DF2 single point on a slab in our DFT code, with a search for lower electronic states, 4 runs (105 to 110 atoms): 32 to 543 s each on 16 vCPUs (AMD EPYC, Intel Xeon).", "a search for a fragment's poses with the learned potential PET-MAD (110 atoms): 294 s on 16 vCPUs (AMD EPYC).", "r²SCAN+rVV10 single point on a slab in our DFT code, with a search for lower electronic states, 2 runs (105 to 110 atoms): 354 to 628 s each on 16 vCPUs (Intel Xeon).", "optB88-vdW single point on a slab in our DFT code, with a search for lower electronic states, 2 runs (105 to 110 atoms): 74 to 478 s each on 16 vCPUs (AMD EPYC, Intel Xeon).", "RPBE single point on a slab in our DFT code, with a search for lower electronic states, 2 runs (105 to 110 atoms): 79 to 260 s each on 16 vCPUs (AMD EPYC, Intel Xeon).", "rev-vdW-DF2 force constants of an adsorbate by finite differences in our DFT code (110 atoms): 715 s on 16 vCPUs (AMD EPYC)."]}